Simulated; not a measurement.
{"series": "C between two crystals of Ru(0001)", "what_changes": "its amount", "about": "These values are gathered from the members' own records, and the series may have further members that aren't given here. A pair of members is compared in the methods that have both. The methods disagree on it if two put it in opposite orders, each by more than any stated margin, and it's otherwise too close to tell if one is within that margin. Signs are counted likewise. A percentage is null where the mean size is within the margin. Agreement between methods doesn't show that they're right.", "quantities": [{"quantity": "the specific resistance at 300 K, in fΩ m²", "methods_and_checks": ["Landauer transmission at zero bias between perfect leads, by plane-wave DFT, with every method on one structure. The value is 1/G − (1/G₁ + 1/G₂)/2, where G₁ and G₂ are the ballistic conductances of the two leads alone. A join with foreign atoms is in the lowest form that was found with the conductors' faces free to rearrange, and not as a process would leave it. Leads of one conductor are aligned or twinned, so their clean join has no ordinary grain boundary and little or no resistance, whereas two conductors' has its own. Its values can differ twofold between nearly tied forms, or between repeats. This method missed its lab check. On sharp joins of 27 pairs of elemental metals, the main method differed from the resistances measured in cold, mostly sputtered multilayers by a factor of 1.8 on average, with 16 too high, and several off by over threefold. A magnet counted by a quarter of the sum of its two spins' resistances. Without the 4 pairs that mix most in those samples the mean factor was 1.6. Where two pairs' measurements differ by over 75%, it ordered them rightly 83% of the time. Through a layer of h-BN it was many orders of magnitude under the one measurement, whose transferred sheet may not have been in clean contact. We found no usable measurement for a conducting liner, a residue or a compound's join."], "members": [{"member": "about 3 C atoms per nm²", "note": "It has 3.5 per nm². From the bottom up, the repeat's layers of atoms around the C are 9 Ru / 9 Ru / 2 C / 9 Ru / 9 Ru, with 2.1, 1.2, 1.2 and 2.1 Å between their mean heights. The plane there that the fewest bonds between the leads' atoms cross has 73% as many as in the lower crystal, counting a bond as fading from 2.72 to 3.04 Å. Other forms, in r²SCAN: 0.369 (0.04 J/m² higher).", "r²SCAN": 0.407, "PBEsol": 0.406, "LAK": 0.414}, {"member": "about 7.5 C atoms per nm²", "note": "It has 7.0 per nm². From the bottom up, the repeat's layers of atoms around the C are 9 Ru / 9 Ru / 4 C / 9 Ru / 9 Ru, with 2.1, 1.2, 1.2 and 2.1 Å between their mean heights. The plane there that the fewest bonds between the leads' atoms cross has 35% as many as in the lower crystal, counting a bond as fading from 2.72 to 3.04 Å. Other forms, in r²SCAN: 0.48 (0.03 J/m² higher) and 0.49 (0.09 J/m² higher).", "r²SCAN": 0.51, "PBEsol": 0.5, "LAK": 0.526}, {"member": "about 12 C atoms per nm²", "note": "It has 12.3 per nm². From the bottom up, the repeat's layers of atoms around the C are 9 Ru / 9 Ru / 7 C / 9 Ru / 9 Ru, with 2.2, 1.4, 1.4 and 2.2 Å between their mean heights. The plane there that the fewest bonds between the leads' atoms cross has 30% as many as in the lower crystal, counting a bond as fading from 2.72 to 3.04 Å. Other forms, in r²SCAN: 0.565 (0.05 J/m² higher) and 0.564 (0.08 J/m² higher).", "r²SCAN": 0.554, "PBEsol": 0.538, "LAK": 0.577}], "agreement": {"margin": 0.02, "all methods": {"on_each_member's_sign": {"agree": 3, "disagree": 0}, "on_each_pair's_order": {"agree": 3, "disagree": 0}}, "PBEsol against r²SCAN": {"on_each_member's_sign": {"agree": 3, "disagree": 0}, "on_each_pair's_order": {"agree": 3, "disagree": 0}, "mean_difference": -0.009, "mean_absolute_difference_as_percent_of_the_mean_size": 1.8, "mean_absolute_difference_in_changes_between_members_as_percent_of_their_mean_size": 10.2}, "LAK against r²SCAN": {"on_each_member's_sign": {"agree": 3, "disagree": 0}, "on_each_pair's_order": {"agree": 3, "disagree": 0}, "mean_difference": 0.0153, "mean_absolute_difference_as_percent_of_the_mean_size": 3.1, "mean_absolute_difference_in_changes_between_members_as_percent_of_their_mean_size": 10.9}}}, {"quantity": "the least work of separation that was found, with the foreign atoms free to take either face, in J/m²", "methods_and_checks": ["Plane-wave DFT, at 0 K, with the other methods as single points. A join with foreign atoms is in the lowest form that was found with the conductors' faces free to rearrange, and not as a process would leave it. Leads of one conductor are aligned or twinned, so their clean join has no ordinary grain boundary and little or no resistance, whereas two conductors' has its own. Its values can differ twofold between nearly tied forms, or between repeats. The work of separation is the least that was found for a cut at the join, with the foreign atoms free to take any place on either face, so a fast crack may need more. The leads' atoms only relax after each such move, though that can rebuild a face. None comes from or goes to the bulk on parting, so the faces keep any vacancies of the join. Works of adhesion missed our lab check, on 12 similar pairs, nearly all with Cu. Clean cells at 0 K differed from the measurements, most of which were made hot, by 99% of their size on average (10 too high)."], "members": [{"member": "about 3 C atoms per nm²", "note": "It has 3.5 per nm². From the bottom up, the repeat's layers of atoms around the C are 9 Ru / 9 Ru / 2 C / 9 Ru / 9 Ru, with 2.1, 1.2, 1.2 and 2.1 Å between their mean heights. The plane there that the fewest bonds between the leads' atoms cross has 73% as many as in the lower crystal, counting a bond as fading from 2.72 to 3.04 Å.", "r²SCAN": 4.97, "PBEsol": 5.44, "RPBE": 4.19}, {"member": "about 7.5 C atoms per nm²", "note": "It has 7.0 per nm². From the bottom up, the repeat's layers of atoms around the C are 9 Ru / 9 Ru / 4 C / 9 Ru / 9 Ru, with 2.1, 1.2, 1.2 and 2.1 Å between their mean heights. The plane there that the fewest bonds between the leads' atoms cross has 35% as many as in the lower crystal, counting a bond as fading from 2.72 to 3.04 Å.", "r²SCAN": 4.66, "PBEsol": 5.2, "RPBE": 3.9}, {"member": "about 12 C atoms per nm²", "note": "It has 12.3 per nm². From the bottom up, the repeat's layers of atoms around the C are 9 Ru / 9 Ru / 7 C / 9 Ru / 9 Ru, with 2.2, 1.4, 1.4 and 2.2 Å between their mean heights. The plane there that the fewest bonds between the leads' atoms cross has 30% as many as in the lower crystal, counting a bond as fading from 2.72 to 3.04 Å.", "r²SCAN": 4.59, "PBEsol": 5.19, "RPBE": 3.73}], "agreement": {"margin": 0.05, "all methods": {"on_each_member's_sign": {"agree": 3, "disagree": 0}, "on_each_pair's_order": {"agree": 2, "disagree": 0, "too_close_to_tell": 1}}, "PBEsol against r²SCAN": {"on_each_member's_sign": {"agree": 3, "disagree": 0}, "on_each_pair's_order": {"agree": 2, "disagree": 0, "too_close_to_tell": 1}, "mean_difference": 0.537, "mean_absolute_difference_as_percent_of_the_mean_size": 11.3, "mean_absolute_difference_in_changes_between_members_as_percent_of_their_mean_size": 34.2}, "RPBE against r²SCAN": {"on_each_member's_sign": {"agree": 3, "disagree": 0}, "on_each_pair's_order": {"agree": 3, "disagree": 0}, "mean_difference": -0.8, "mean_absolute_difference_as_percent_of_the_mean_size": 16.9, "mean_absolute_difference_in_changes_between_members_as_percent_of_their_mean_size": 26.3}}}]}